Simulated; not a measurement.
{"formula": "ScAgSn", "space_group": "F-43m", "property": "plasma frequency and Fermi velocity", "method": {"name": "r²SCAN", "program": "The DFT code and BoltzTraP2 26.3.1", "known_error": "In our tests on 28 metals, its plasma frequencies missed the measured ones by 13% in the median and were mostly too high, most of all in the magnets Fe and FeSn, at 1.7 and 2.6 times the measured."}, "notes": ["BoltzTraP2 interpolated the bands from 624 irreducible k-points. The sums over the Fermi surface are at 300 K, without spin–orbit coupling. The plasma frequency is Drude's, unscreened. All electrons are taken to have one mean free path λ, which isn't calculated. Correlations that make electrons heavier are left out."], "caution": "Some of these results are doubtful; see the notes after them.", "structure": {"cell": {"a": 6.48}, "sites": [["Sc", "4a", 0, 0, 0], ["Ag", "4c", 0.25, 0.25, 0.25], ["Sn", "4b", 0.5, 0.5, 0.5]], "relaxed_in": "r²SCAN", "starting_structure": "a calculated one from the Alexandria database"}, "values": {"plasma_frequency_eV": 1.05, "rms_fermi_velocity_1e5_m_per_s": 2.68, "resistivity_times_mean_free_path_1e-16_ohm_m2": 126}, "ground_state": {"method": "r²SCAN", "program": "dft", "energy_above_hull_meV_per_atom": 21, "magnetic_order": "none"}, "notes_on_the_results": {"notes": ["On their own k-mesh, these sums have 0.13 states per eV and atom at the Fermi level.", "In this method it has few carriers, whose number rests on a slight overlap of the bands, so these figures are only rough.", "The remaining notes are on the crystal's structure and ground state.", "The crystal lies 21 meV per atom above another structure of this formula, one built by analogy with a form of LuAgSn, in space group P6_3mc.", "Another structure of this formula, a measured one (COD 4307155) in space group Ima2, lies 12 meV per atom below the crystal.", "The ground state's bands, in r²SCAN, touch or overlap only slightly, and that functional can close a real gap."]}, "run_times": {"this_property": ["r²SCAN single point with band energies, 7 runs (3 atoms, 9×9×9 k-mesh): from 8 s (bands at 47 k-points) to 30 s (bands at 320 k-points) on 4 vCPUs (Intel Xeon), summing to 2.2 min.", "BoltzTraP2, band interpolation and Boltzmann transport, 4 runs (3 atoms, 4 bands): from 4 s (47 irreducible k-points) to 9 s (624 irreducible k-points) on 4 vCPUs (AMD EPYC), summing to 23 s.", "Together these used 10 vCPU-minutes."]}}